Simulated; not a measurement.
{"material": "amorphous Ti₀.₈Zr₀.₂O₂ on GaN", "family": "amorphous insulators on GaN and silicon carbide", "design": {"channel": "GaN", "host": "Ti", "guest": "Zr", "share": 0.2, "nitrogen": 0}, "what": "one periodic stack of amorphous Ti₀.₈Zr₀.₂O₂ and GaN(0001), with two interfaces", "formula": "Ga120Ti28Zr7H18N120O79", "method": "Quenched from the melt with the learned potential PET-MAD, and partly relaxed in r²SCAN with the channel's inner planes held. The barriers use this stack's line-up, HSE06 edges for the channel, and dielectric-dependent PBE0 edges for the vibrating glass. The channel is two mirrored halves, whose backs are capped with hydrogen and face each other across a gap.", "check_against_measurements": {"summary": "Barriers for holes were compared with 18 photoemission values from three groups, mostly of simple oxides on GaN. A change of insulator within one group's values was 0.63 eV off, against 1.03 eV for predicting no change, but among the metal oxides alone it was hardly better than predicting no change. Barriers for electrons failed the same check (1.6 eV off, no better than no change), and oxynitrides, the interface's own dipole and the other properties are unchecked.", "properties": {"barrier for holes": {"bar": "missed, with an error in a change of 0.63 eV, where 0.5 was allowed and predicting no change gives 1.03", "least_change_taken_as_resolved": "0.65 eV"}}, "failed": {"barrier for electrons": "an error in a change of 1.63 eV, against a bar of 0.50 and 1.60 for predicting no change"}}, "known_limit": "Against 12 measured cases on GaN and SiC, ten of this method's conduction edges were within about 0.8 eV, as often high as low. MgO's was about 3 eV too low, and that of an oxide of Al and Ti 1.5 eV too high. So a change in the barrier for electrons between insulators was no better than predicting none.", "caveats": ["By our own rule, a cell is partly crystallised if its cations' strongest Bragg peak is over half a perfect crystal's. Glassy ones have 0.15 to 0.4 of it, and some lie between.", "The hybrid's gaps of these glasses can miss those of real films by about 2 eV either way. Silica's is 9.9 eV against a measured 8.9 (Afanas'ev and Stesmans, 2000), and MgO's barriers on GaN are 2.3 eV for holes and 0.1 for electrons, against a measured 1.2 and 2.8 (Supardan and colleagues, 2019)."], "against_photoemission": "This very pair wasn't compared. In the check's TiO₂ on GaN, the insulator's conduction edge over the channel's valence edge is 0.53 eV above one group's measured value, and the barrier for holes is 0.34 eV above one group's measured value. This design may miss by another amount.", "quench_ps": 13.8, "partly_crystallised": false, "strongest_bragg_peak_of_the_cations": 0.202, "barriers_ev": {"electrons": 0.554, "holes": 1.07}, "r2scan_gap_at_one_k_point_ev": 2.223, "largest_force_left_ev_angstrom": 0.076, "structure_from_learned_potential": {"lattice_angstrom": [[9.567, 5.524, 0.0], [-9.567, 5.524, 0.0], [0.0, 0.0, 45.754]], "sites_fractional": [["Ga", 0.9995, 0.5036, 0.6134], ["Ga", 0.1615, 0.8347, 0.6128], ["Ga", 0.9952, 0.0022, 0.6138], ["Ga", 0.1637, 0.3377, 0.6138], ["Ga", 0.3292, 0.6752, 0.6157], ["Ga", 0.3293, 0.1692, 0.6137], ["Ga", 0.4962, 0.5033, 0.6127], ["Ga", 0.6652, 0.8355, 0.6132], ["Ga", 0.4974, 0.0048, 0.6131], ["Ga", 0.663, 0.3352, 0.6122], ["Ga", 0.8287, 0.6657, 0.6122], ["Ga", 0.8365, 0.17, 0.612], ["N", 0.1648, 0.6706, 0.5988], ["N", 0.3295, 0.0028, 0.5992], ["N", 0.1626, 0.1691, 0.6], ["N", 0.3309, 0.5075, 0.6006], ["N", 0.498, 0.8372, 0.6002], ["N", 0.4961, 0.3356, 0.5987], ["N", 0.6633, 0.6681, 0.5989], ["N", 0.8302, 0.9998, 0.5985], ["N", 0.6669, 0.1696, 0.5999], ["N", 0.831, 0.5001, 0.5991], ["N", 0.994, 0.8346, 0.5989], ["N", 0.0007, 0.3387, 0.5984], ["Ga", 0.1668, 0.6671, 0.5567], ["Ga", 0.3326, 0.0003, 0.5567], ["Ga", 0.166, 0.1669, 0.557], ["Ga", 0.3327, 0.5014, 0.5573], ["Ga", 0.4993, 0.8333, 0.5571], ["Ga", 0.4992, 0.3335, 0.5564], ["Ga", 0.6663, 0.6669, 0.5564], ["Ga", 0.8332, 0.9995, 0.5563], ["Ga", 0.6669, 0.1669, 0.5567], ["Ga", 0.8336, 0.5001, 0.5565], ["Ga", 0.9993, 0.8337, 0.5565], ["Ga", 0.0007, 0.3344, 0.5563], ["N", 0.0, 0.5, 0.5425], ["N", 0.1667, 0.8333, 0.5425], ["N", 0.0, 0.0, 0.5425], ["N", 0.1667, 0.3333, 0.5425], ["N", 0.3333, 0.6667, 0.5425], ["N", 0.3333, 0.1667, 0.5425], ["N", 0.5, 0.5, 0.5425], ["N", 0.6667, 0.8333, 0.5425], ["N", 0.5, 0.0, 0.5425], ["N", 0.6667, 0.3333, 0.5425], ["N", 0.8333, 0.6667, 0.5425], ["N", 0.8333, 0.1667, 0.5425], ["Ga", 0.0, 0.5, 0.4997], ["Ga", 0.1667, 0.8333, 0.4997], ["Ga", 0.0, 0.0, 0.4997], ["Ga", 0.1667, 0.3333, 0.4997], ["Ga", 0.3333, 0.6667, 0.4997], ["Ga", 0.3333, 0.1667, 0.4997], ["Ga", 0.5, 0.5, 0.4997], ["Ga", 0.6667, 0.8333, 0.4997], ["Ga", 0.5, 0.0, 0.4997], ["Ga", 0.6667, 0.3333, 0.4997], ["Ga", 0.8333, 0.6667, 0.4997], ["Ga", 0.8333, 0.1667, 0.4997], ["N", 0.1667, 0.6667, 0.4857], ["N", 0.3333, 1.0, 0.4857], ["N", 0.1667, 0.1667, 0.4857], ["N", 0.3333, 0.5, 0.4857], ["N", 0.5, 0.8333, 0.4857], ["N", 0.5, 0.3333, 0.4857], ["N", 0.6667, 0.6667, 0.4857], ["N", 0.8333, 1.0, 0.4857], ["N", 0.6667, 0.1667, 0.4857], ["N", 0.8333, 0.5, 0.4857], ["N", 0.0, 0.8333, 0.4857], ["N", 1.0, 0.3333, 0.4857], ["Ga", 0.1667, 0.6667, 0.4429], ["Ga", 0.3333, 1.0, 0.4429], ["Ga", 0.1667, 0.1667, 0.4429], ["Ga", 0.3333, 0.5, 0.4429], ["Ga", 0.5, 0.8333, 0.4429], ["Ga", 0.5, 0.3333, 0.4429], ["Ga", 0.6667, 0.6667, 0.4429], ["Ga", 0.8333, 1.0, 0.4429], ["Ga", 0.6667, 0.1667, 0.4429], ["Ga", 0.8333, 0.5, 0.4429], ["Ga", 0.0, 0.8333, 0.4429], ["Ga", 1.0, 0.3333, 0.4429], ["N", 0.0, 0.5, 0.4289], ["N", 0.1667, 0.8333, 0.4289], ["N", 0.0, 0.0, 0.4289], ["N", 0.1667, 0.3333, 0.4289], ["N", 0.3333, 0.6667, 0.4289], ["N", 0.3333, 0.1667, 0.4289], ["N", 0.5, 0.5, 0.4289], ["N", 0.6667, 0.8333, 0.4289], ["N", 0.5, 0.0, 0.4289], ["N", 0.6667, 0.3333, 0.4289], ["N", 0.8333, 0.6667, 0.4289], ["N", 0.8333, 0.1667, 0.4289], ["Ga", 0.0, 0.5, 0.3862], ["Ga", 0.1667, 0.8333, 0.3862], ["Ga", 0.0, 0.0, 0.3862], ["Ga", 0.1667, 0.3333, 0.3862], ["Ga", 0.3333, 0.6667, 0.3862], ["Ga", 0.3333, 0.1667, 0.3862], ["Ga", 0.5, 0.5, 0.3862], ["Ga", 0.6667, 0.8333, 0.3862], ["Ga", 0.5, 0.0, 0.3862], ["Ga", 0.6667, 0.3333, 0.3862], ["Ga", 0.8333, 0.6667, 0.3862], ["Ga", 0.8333, 0.1667, 0.3862], ["N", 0.1667, 0.6667, 0.3722], ["N", 0.3333, 1.0, 0.3722], ["N", 0.1667, 0.1667, 0.3722], ["N", 0.3333, 0.5, 0.3722], ["N", 0.5, 0.8333, 0.3722], ["N", 0.5, 0.3333, 0.3722], ["N", 0.6667, 0.6667, 0.3722], ["N", 0.8333, 1.0, 0.3722], ["N", 0.6667, 0.1667, 0.3722], ["N", 0.8333, 0.5, 0.3722], ["N", 0.0, 0.8333, 0.3722], ["N", 1.0, 0.3333, 0.3722], ["H", 0.3333, 1.0, 0.3499], ["H", 0.1667, 0.1667, 0.3499], ["H", 0.3333, 0.5, 0.3499], ["H", 0.5, 0.8333, 0.3499], ["H", 0.6667, 0.6667, 0.3499], ["H", 0.6667, 0.1667, 0.3499], ["H", 0.8333, 0.5, 0.3499], ["H", 0.0, 0.8333, 0.3499], ["H", 1.0, 0.3333, 0.3499], ["Ga", 0.0025, 0.5002, 0.9994], ["Ga", 0.1722, 0.838, 0.0002], ["Ga", 0.9992, 1.0, 0.0017], ["Ga", 0.1691, 0.3351, 0.9993], ["Ga", 0.3382, 0.6714, 0.9974], ["Ga", 0.3326, 0.1676, 0.0007], ["Ga", 0.5019, 0.5036, 0.9987], ["Ga", 0.6681, 0.8327, 0.9996], ["Ga", 0.503, 0.0028, 0.0007], ["Ga", 0.6686, 0.3326, 0.0005], ["Ga", 0.8337, 0.6657, 0.0005], ["Ga", 0.8367, 0.1682, 0.0007], ["N", 0.1705, 0.6694, 0.0125], ["N", 0.3369, 0.004, 0.0149], ["N", 0.165, 0.1682, 0.0144], ["N", 0.3342, 0.5034, 0.0129], ["N", 0.5027, 0.835, 0.0136], ["N", 0.5009, 0.3362, 0.0132], ["N", 0.6669, 0.6658, 0.0143], ["N", 0.8326, 0.9989, 0.0142], ["N", 0.6703, 0.1669, 0.0147], ["N", 0.8358, 0.5003, 0.0135], ["N", 0.0024, 0.8327, 0.0142], ["N", 0.0041, 0.3354, 0.0146], ["Ga", 0.1677, 0.6669, 0.0559], ["Ga", 0.3339, 0.0006, 0.0571], ["Ga", 0.1664, 0.1674, 0.0569], ["Ga", 0.3334, 0.5008, 0.0559], ["Ga", 0.5003, 0.8332, 0.0563], ["Ga", 0.5002, 0.3342, 0.0563], ["Ga", 0.6663, 0.6663, 0.0566], ["Ga", 0.8328, 0.9997, 0.0568], ["Ga", 0.6672, 0.1665, 0.0569], ["Ga", 0.834, 0.5, 0.0565], ["Ga", 0.0005, 0.833, 0.0568], ["Ga", 0.001, 0.3337, 0.0567], ["N", 0.0, 0.5, 0.0708], ["N", 0.1667, 0.8333, 0.0708], ["N", 0.0, 0.0, 0.0708], ["N", 0.1667, 0.3333, 0.0708], ["N", 0.3333, 0.6667, 0.0708], ["N", 0.3333, 0.1667, 0.0708], ["N", 0.5, 0.5, 0.0708], ["N", 0.6667, 0.8333, 0.0708], ["N", 0.5, 0.0, 0.0708], ["N", 0.6667, 0.3333, 0.0708], ["N", 0.8333, 0.6667, 0.0708], ["N", 0.8333, 0.1667, 0.0708], ["Ga", 0.0, 0.5, 0.1135], ["Ga", 0.1667, 0.8333, 0.1135], ["Ga", 0.0, 0.0, 0.1135], ["Ga", 0.1667, 0.3333, 0.1135], ["Ga", 0.3333, 0.6667, 0.1135], ["Ga", 0.3333, 0.1667, 0.1135], ["Ga", 0.5, 0.5, 0.1135], ["Ga", 0.6667, 0.8333, 0.1135], ["Ga", 0.5, 0.0, 0.1135], ["Ga", 0.6667, 0.3333, 0.1135], ["Ga", 0.8333, 0.6667, 0.1135], ["Ga", 0.8333, 0.1667, 0.1135], ["N", 0.1667, 0.6667, 0.1275], ["N", 0.3333, 1.0, 0.1275], ["N", 0.1667, 0.1667, 0.1275], ["N", 0.3333, 0.5, 0.1275], ["N", 0.5, 0.8333, 0.1275], ["N", 0.5, 0.3333, 0.1275], ["N", 0.6667, 0.6667, 0.1275], ["N", 0.8333, 1.0, 0.1275], ["N", 0.6667, 0.1667, 0.1275], ["N", 0.8333, 0.5, 0.1275], ["N", 0.0, 0.8333, 0.1275], ["N", 1.0, 0.3333, 0.1275], ["Ga", 0.1667, 0.6667, 0.1703], ["Ga", 0.3333, 1.0, 0.1703], ["Ga", 0.1667, 0.1667, 0.1703], ["Ga", 0.3333, 0.5, 0.1703], ["Ga", 0.5, 0.8333, 0.1703], ["Ga", 0.5, 0.3333, 0.1703], ["Ga", 0.6667, 0.6667, 0.1703], ["Ga", 0.8333, 1.0, 0.1703], ["Ga", 0.6667, 0.1667, 0.1703], ["Ga", 0.8333, 0.5, 0.1703], ["Ga", 0.0, 0.8333, 0.1703], ["Ga", 1.0, 0.3333, 0.1703], ["N", 0.0, 0.5, 0.1843], ["N", 0.1667, 0.8333, 0.1843], ["N", 0.0, 0.0, 0.1843], ["N", 0.1667, 0.3333, 0.1843], ["N", 0.3333, 0.6667, 0.1843], ["N", 0.3333, 0.1667, 0.1843], ["N", 0.5, 0.5, 0.1843], ["N", 0.6667, 0.8333, 0.1843], ["N", 0.5, 0.0, 0.1843], ["N", 0.6667, 0.3333, 0.1843], ["N", 0.8333, 0.6667, 0.1843], ["N", 0.8333, 0.1667, 0.1843], ["Ga", 0.0, 0.5, 0.2271], ["Ga", 0.1667, 0.8333, 0.2271], ["Ga", 0.0, 0.0, 0.2271], ["Ga", 0.1667, 0.3333, 0.2271], ["Ga", 0.3333, 0.6667, 0.2271], ["Ga", 0.3333, 0.1667, 0.2271], ["Ga", 0.5, 0.5, 0.2271], ["Ga", 0.6667, 0.8333, 0.2271], ["Ga", 0.5, 0.0, 0.2271], ["Ga", 0.6667, 0.3333, 0.2271], ["Ga", 0.8333, 0.6667, 0.2271], ["Ga", 0.8333, 0.1667, 0.2271], ["N", 0.1667, 0.6667, 0.241], ["N", 0.3333, 1.0, 0.241], ["N", 0.1667, 0.1667, 0.241], ["N", 0.3333, 0.5, 0.241], ["N", 0.5, 0.8333, 0.241], ["N", 0.5, 0.3333, 0.241], ["N", 0.6667, 0.6667, 0.241], ["N", 0.8333, 1.0, 0.241], ["N", 0.6667, 0.1667, 0.241], ["N", 0.8333, 0.5, 0.241], ["N", 0.0, 0.8333, 0.241], ["N", 1.0, 0.3333, 0.241], ["H", 0.3333, 1.0, 0.2633], ["H", 0.1667, 0.1667, 0.2633], ["H", 0.3333, 0.5, 0.2633], ["H", 0.5, 0.8333, 0.2633], ["H", 0.6667, 0.6667, 0.2633], ["H", 0.6667, 0.1667, 0.2633], ["H", 0.8333, 0.5, 0.2633], ["H", 0.0, 0.8333, 0.2633], ["H", 1.0, 0.3333, 0.2633], ["O", 0.133, 0.8314, 0.6523], ["O", 0.3191, 0.3027, 0.8774], ["O", 0.6432, 0.343, 0.6531], ["O", 0.5213, 0.8784, 0.7007], ["O", 0.7299, 0.5271, 0.7087], ["Ti", 0.6432, 0.4885, 0.6713], ["O", 0.2944, 0.1625, 0.9614], ["O", 0.6054, 0.3868, 0.8204], ["O", 0.6175, 0.6023, 0.7688], ["O", 0.0996, 0.0565, 0.782], ["O", 0.316, 0.7091, 0.6556], ["O", 0.0152, 0.5113, 0.6528], ["O", 0.2442, 0.719, 0.7102], ["O", 0.1222, 0.2199, 0.839], ["O", 0.4759, 0.3407, 0.6957], ["O", 0.9905, 0.9705, 0.9609], ["Zr", 0.3029, 0.4375, 0.8496], ["Ti", 0.9804, 0.828, 0.6701], ["Zr", 0.5418, 0.3957, 0.7821], ["O", 0.208, 0.8742, 0.7552], ["O", 0.3731, 0.7099, 0.9569], ["O", 0.8276, 0.8043, 0.7011], ["O", 0.4795, 0.5124, 0.9583], ["Ti", 0.7931, 0.3936, 0.729], ["O", 0.5926, 0.7009, 0.7175], ["Ti", 0.669, 0.0294, 0.7944], ["O", 0.685, 0.1357, 0.9136], ["O", 0.9604, 0.5197, 0.896], ["Ti", 0.005, 0.3312, 0.9428], ["O", 0.4885, 0.2926, 0.9188], ["Ti", 0.9678, 0.409, 0.8675], ["O", 0.8493, 0.0641, 0.8007], ["O", 0.9868, 0.9551, 0.8421], ["O", 0.6906, 0.741, 0.9091], ["O", 0.6782, 0.8152, 0.9594], ["O", 0.9879, 0.9857, 0.6549], ["O", 0.9825, 0.5397, 0.7201], ["Ti", 0.992, 0.1821, 0.6794], ["O", 0.5058, 0.5079, 0.6536], ["O", 0.9089, 0.7175, 0.7498], ["O", 0.2298, 0.0377, 0.8659], ["Zr", 0.1224, 0.5225, 0.6865], ["O", 0.0069, 0.8454, 0.9165], ["Ti", 0.8288, 0.8022, 0.9389], ["Zr", 0.4071, 0.6848, 0.727], ["O", 0.6659, 0.8329, 0.6533], ["O", 0.8654, 0.4422, 0.8405], ["O", 0.4063, 0.9151, 0.8574], ["O", 0.3938, 0.2121, 0.7667], ["Zr", 0.5272, 0.6738, 0.8035], ["O", 0.3915, 0.5303, 0.9091], ["O", 0.9765, 0.2884, 0.9024], ["Ti", 0.7039, 0.1065, 0.7245], ["Zr", 0.7979, 0.8162, 0.8645], ["Ti", 0.3999, 0.1737, 0.8873], ["O", 0.3997, 0.459, 0.8103], ["O", 0.3417, 0.19, 0.6539], ["Zr", 0.3423, 0.3475, 0.9306], ["O", 0.1042, 0.7443, 0.8536], ["O", 0.7011, 0.7365, 0.8281], ["O", 0.3643, 0.0195, 0.6994], ["Ti", 0.1478, 0.9934, 0.9411], ["O", 0.1725, 0.3393, 0.957], ["O", 0.8749, 0.1824, 0.9612], ["O", 0.8841, 0.1709, 0.6498], ["O", 0.287, 0.9839, 0.8085], ["O", 0.3027, 0.5006, 0.7035], ["O", 0.8529, 0.6797, 0.8747], ["O", 0.5476, 0.2167, 0.8662], ["O", 0.0031, 0.3235, 0.699], ["Ti", 0.4683, 0.1748, 0.6792], ["O", 0.0727, 0.8452, 0.704], ["Ti", 0.7435, 0.6649, 0.7336], ["O", 0.1659, 0.2005, 0.6987], ["O", 0.5558, 0.871, 0.8136], ["Ti", 0.3716, 0.8712, 0.6797], ["Ti", 0.4963, 0.8252, 0.8664], ["O", 0.6514, 0.2272, 0.7064], ["Ti", 0.0745, 0.7415, 0.7323], ["O", 0.496, 0.0087, 0.9603], ["Ti", 0.2517, 0.0364, 0.7742], ["Ti", 0.3376, 0.8453, 0.9321], ["Ti", 0.2498, 0.9074, 0.8443], ["Ti", 0.6961, 0.8557, 0.6908], ["O", 0.3822, 0.0304, 0.9139], ["O", 0.4804, 0.0222, 0.6533], ["O", 0.013, 0.4796, 0.9598], ["Ti", 0.8044, 0.116, 0.8899], ["O", 0.4063, 0.6734, 0.7685], ["O", 0.4358, 0.6517, 0.849], ["O", 0.1969, 0.7556, 0.9098], ["O", 0.1849, 0.1356, 0.913], ["O", 0.1738, 0.3436, 0.6545], ["O", 0.6598, 0.3001, 0.9614], ["Ti", 0.1073, 0.1098, 0.873], ["Ti", 0.0139, 0.7, 0.8897], ["O", 0.467, 0.8046, 0.9071], ["O", 0.6173, 0.9921, 0.7557], ["Ti", 0.5078, 0.6806, 0.9318], ["O", 0.8181, 0.6543, 0.6535], ["O", 0.8109, 0.0457, 0.7029], ["Ti", 0.0086, 0.0755, 0.8123], ["O", 0.6842, 0.9341, 0.8697], ["O", 0.8117, 0.2154, 0.859], ["O", 0.1421, 0.4655, 0.8537], ["O", 0.2029, 0.8731, 0.96], ["O", 0.7088, 0.4141, 0.7597], ["Ti", 0.5649, 0.1649, 0.9361], ["O", 0.6518, 0.1721, 0.8077], ["Ti", 0.3065, 0.3416, 0.6828], ["O", 0.8206, 0.6677, 0.9601], ["O", 0.8248, 0.2558, 0.7445], ["O", 0.9293, 0.0326, 0.8886], ["Ti", 0.6878, 0.2972, 0.8369]]}, "structure_after_r2scan": {"lattice_angstrom": [[9.567, 5.524, 0.0], [-9.567, 5.524, 0.0], [0.0, 0.0, 45.754]], "sites_fractional": [["Ga", 0.0009, 0.5018, 0.6134], ["Ga", 0.1617, 0.8327, 0.6124], ["Ga", 0.9958, 0.9998, 0.6139], ["Ga", 0.1645, 0.3355, 0.6138], ["Ga", 0.3302, 0.6737, 0.6155], ["Ga", 0.3308, 0.1675, 0.6137], ["Ga", 0.4973, 0.5014, 0.6128], ["Ga", 0.6663, 0.8337, 0.6133], ["Ga", 0.4987, 0.0029, 0.6132], ["Ga", 0.6642, 0.3337, 0.6122], ["Ga", 0.8294, 0.6641, 0.6123], ["Ga", 0.8376, 0.1684, 0.6122], ["N", 0.1658, 0.6691, 0.5988], ["N", 0.3307, 0.0011, 0.5994], ["N", 0.1638, 0.1671, 0.6001], ["N", 0.3318, 0.5057, 0.6007], ["N", 0.4995, 0.836, 0.6003], ["N", 0.4972, 0.3341, 0.5988], ["N", 0.6641, 0.6664, 0.599], ["N", 0.8311, 0.9981, 0.5986], ["N", 0.6679, 0.1682, 0.6], ["N", 0.8322, 0.499, 0.5993], ["N", 0.9943, 0.8331, 0.5988], ["N", 0.0017, 0.3368, 0.5984], ["Ga", 0.1669, 0.6669, 0.5566], ["Ga", 0.3328, 0.0002, 0.5567], ["Ga", 0.1661, 0.1666, 0.5571], ["Ga", 0.3329, 0.5012, 0.5573], ["Ga", 0.4996, 0.8333, 0.5571], ["Ga", 0.4993, 0.3334, 0.5564], ["Ga", 0.6665, 0.6668, 0.5565], ["Ga", 0.8333, 0.9993, 0.5564], ["Ga", 0.667, 0.1668, 0.5567], ["Ga", 0.8338, 0.5001, 0.5565], ["Ga", 0.9992, 0.8335, 0.5565], ["Ga", 0.0008, 0.3342, 0.5564], ["N", 0.0, 0.5, 0.5425], ["N", 0.1667, 0.8333, 0.5425], ["N", 0.0, 0.0, 0.5425], ["N", 0.1667, 0.3333, 0.5425], ["N", 0.3333, 0.6667, 0.5425], ["N", 0.3333, 0.1667, 0.5425], ["N", 0.5, 0.5, 0.5425], ["N", 0.6667, 0.8333, 0.5425], ["N", 0.5, 0.0, 0.5425], ["N", 0.6667, 0.3333, 0.5425], ["N", 0.8333, 0.6667, 0.5425], ["N", 0.8333, 0.1667, 0.5425], ["Ga", 0.0, 0.5, 0.4997], ["Ga", 0.1667, 0.8333, 0.4997], ["Ga", 0.0, 0.0, 0.4997], ["Ga", 0.1667, 0.3333, 0.4997], ["Ga", 0.3333, 0.6667, 0.4997], ["Ga", 0.3333, 0.1667, 0.4997], ["Ga", 0.5, 0.5, 0.4997], ["Ga", 0.6667, 0.8333, 0.4997], ["Ga", 0.5, 0.0, 0.4997], ["Ga", 0.6667, 0.3333, 0.4997], ["Ga", 0.8333, 0.6667, 0.4997], ["Ga", 0.8333, 0.1667, 0.4997], ["N", 0.1667, 0.6667, 0.4857], ["N", 0.3333, 1.0, 0.4857], ["N", 0.1667, 0.1667, 0.4857], ["N", 0.3333, 0.5, 0.4857], ["N", 0.5, 0.8333, 0.4857], ["N", 0.5, 0.3333, 0.4857], ["N", 0.6667, 0.6667, 0.4857], ["N", 0.8333, 1.0, 0.4857], ["N", 0.6667, 0.1667, 0.4857], ["N", 0.8333, 0.5, 0.4857], ["N", 0.0, 0.8333, 0.4857], ["N", 1.0, 0.3333, 0.4857], ["Ga", 0.1667, 0.6667, 0.4429], ["Ga", 0.3333, 1.0, 0.4429], ["Ga", 0.1667, 0.1667, 0.4429], ["Ga", 0.3333, 0.5, 0.4429], ["Ga", 0.5, 0.8333, 0.4429], ["Ga", 0.5, 0.3333, 0.4429], ["Ga", 0.6667, 0.6667, 0.4429], ["Ga", 0.8333, 1.0, 0.4429], ["Ga", 0.6667, 0.1667, 0.4429], ["Ga", 0.8333, 0.5, 0.4429], ["Ga", 0.0, 0.8333, 0.4429], ["Ga", 1.0, 0.3333, 0.4429], ["N", 0.0, 0.5, 0.4289], ["N", 0.1667, 0.8333, 0.4289], ["N", 0.0, 0.0, 0.4289], ["N", 0.1667, 0.3333, 0.4289], ["N", 0.3333, 0.6667, 0.4289], ["N", 0.3333, 0.1667, 0.4289], ["N", 0.5, 0.5, 0.4289], ["N", 0.6667, 0.8333, 0.4289], ["N", 0.5, 0.0, 0.4289], ["N", 0.6667, 0.3333, 0.4289], ["N", 0.8333, 0.6667, 0.4289], ["N", 0.8333, 0.1667, 0.4289], ["Ga", 0.0, 0.5, 0.3862], ["Ga", 0.1667, 0.8333, 0.3862], ["Ga", 0.0, 0.0, 0.3862], ["Ga", 0.1667, 0.3333, 0.3862], ["Ga", 0.3333, 0.6667, 0.3862], ["Ga", 0.3333, 0.1667, 0.3862], ["Ga", 0.5, 0.5, 0.3862], ["Ga", 0.6667, 0.8333, 0.3862], ["Ga", 0.5, 0.0, 0.3862], ["Ga", 0.6667, 0.3333, 0.3862], ["Ga", 0.8333, 0.6667, 0.3862], ["Ga", 0.8333, 0.1667, 0.3862], ["N", 0.1667, 0.6667, 0.3722], ["N", 0.3333, 1.0, 0.3722], ["N", 0.1667, 0.1667, 0.3722], ["N", 0.3333, 0.5, 0.3722], ["N", 0.5, 0.8333, 0.3722], ["N", 0.5, 0.3333, 0.3722], ["N", 0.6667, 0.6667, 0.3722], ["N", 0.8333, 1.0, 0.3722], ["N", 0.6667, 0.1667, 0.3722], ["N", 0.8333, 0.5, 0.3722], ["N", 0.0, 0.8333, 0.3722], ["N", 1.0, 0.3333, 0.3722], ["H", 0.3333, 1.0, 0.3499], ["H", 0.1667, 0.1667, 0.3499], ["H", 0.3333, 0.5, 0.3499], ["H", 0.5, 0.8333, 0.3499], ["H", 0.6667, 0.6667, 0.3499], ["H", 0.6667, 0.1667, 0.3499], ["H", 0.8333, 0.5, 0.3499], ["H", 0.0, 0.8333, 0.3499], ["H", 1.0, 0.3333, 0.3499], ["Ga", 0.0028, 0.4977, 0.9991], ["Ga", 0.1722, 0.8357, 0.0003], ["Ga", 0.9982, 0.9971, 0.0019], ["Ga", 0.1693, 0.3326, 0.9992], ["Ga", 0.3381, 0.6687, 0.9973], ["Ga", 0.332, 0.1645, 0.0006], ["Ga", 0.5014, 0.5008, 0.9985], ["Ga", 0.6673, 0.83, 0.9996], ["Ga", 0.503, 0.0, 0.0011], ["Ga", 0.6685, 0.33, 0.0003], ["Ga", 0.8332, 0.663, 0.0009], ["Ga", 0.8371, 0.1663, 0.0009], ["N", 0.1706, 0.6671, 0.0124], ["N", 0.337, 0.0017, 0.0149], ["N", 0.1647, 0.1655, 0.0144], ["N", 0.3345, 0.5012, 0.0128], ["N", 0.5024, 0.8321, 0.0137], ["N", 0.5008, 0.3337, 0.013], ["N", 0.6665, 0.6633, 0.0142], ["N", 0.8319, 0.9964, 0.0142], ["N", 0.6703, 0.1646, 0.0148], ["N", 0.836, 0.4976, 0.0134], ["N", 0.0022, 0.8303, 0.0142], ["N", 0.0047, 0.3335, 0.0146], ["Ga", 0.1676, 0.6666, 0.0559], ["Ga", 0.3339, 0.0005, 0.0571], ["Ga", 0.1664, 0.1672, 0.0569], ["Ga", 0.3334, 0.5005, 0.0559], ["Ga", 0.5002, 0.8328, 0.0563], ["Ga", 0.5002, 0.3339, 0.0562], ["Ga", 0.6661, 0.666, 0.0566], ["Ga", 0.8325, 0.9994, 0.0568], ["Ga", 0.6672, 0.1662, 0.057], ["Ga", 0.834, 0.4996, 0.0564], ["Ga", 0.0005, 0.8326, 0.0569], ["Ga", 0.0011, 0.3336, 0.0567], ["N", 0.0, 0.5, 0.0708], ["N", 0.1667, 0.8333, 0.0708], ["N", 0.0, 0.0, 0.0708], ["N", 0.1667, 0.3333, 0.0708], ["N", 0.3333, 0.6667, 0.0708], ["N", 0.3333, 0.1667, 0.0708], ["N", 0.5, 0.5, 0.0708], ["N", 0.6667, 0.8333, 0.0708], ["N", 0.5, 0.0, 0.0708], ["N", 0.6667, 0.3333, 0.0708], ["N", 0.8333, 0.6667, 0.0708], ["N", 0.8333, 0.1667, 0.0708], ["Ga", 0.0, 0.5, 0.1135], ["Ga", 0.1667, 0.8333, 0.1135], ["Ga", 0.0, 0.0, 0.1135], ["Ga", 0.1667, 0.3333, 0.1135], ["Ga", 0.3333, 0.6667, 0.1135], ["Ga", 0.3333, 0.1667, 0.1135], ["Ga", 0.5, 0.5, 0.1135], ["Ga", 0.6667, 0.8333, 0.1135], ["Ga", 0.5, 0.0, 0.1135], ["Ga", 0.6667, 0.3333, 0.1135], ["Ga", 0.8333, 0.6667, 0.1135], ["Ga", 0.8333, 0.1667, 0.1135], ["N", 0.1667, 0.6667, 0.1275], ["N", 0.3333, 1.0, 0.1275], ["N", 0.1667, 0.1667, 0.1275], ["N", 0.3333, 0.5, 0.1275], ["N", 0.5, 0.8333, 0.1275], ["N", 0.5, 0.3333, 0.1275], ["N", 0.6667, 0.6667, 0.1275], ["N", 0.8333, 1.0, 0.1275], ["N", 0.6667, 0.1667, 0.1275], ["N", 0.8333, 0.5, 0.1275], ["N", 0.0, 0.8333, 0.1275], ["N", 1.0, 0.3333, 0.1275], ["Ga", 0.1667, 0.6667, 0.1703], ["Ga", 0.3333, 1.0, 0.1703], ["Ga", 0.1667, 0.1667, 0.1703], ["Ga", 0.3333, 0.5, 0.1703], ["Ga", 0.5, 0.8333, 0.1703], ["Ga", 0.5, 0.3333, 0.1703], ["Ga", 0.6667, 0.6667, 0.1703], ["Ga", 0.8333, 1.0, 0.1703], ["Ga", 0.6667, 0.1667, 0.1703], ["Ga", 0.8333, 0.5, 0.1703], ["Ga", 0.0, 0.8333, 0.1703], ["Ga", 1.0, 0.3333, 0.1703], ["N", 0.0, 0.5, 0.1843], ["N", 0.1667, 0.8333, 0.1843], ["N", 0.0, 0.0, 0.1843], ["N", 0.1667, 0.3333, 0.1843], ["N", 0.3333, 0.6667, 0.1843], ["N", 0.3333, 0.1667, 0.1843], ["N", 0.5, 0.5, 0.1843], ["N", 0.6667, 0.8333, 0.1843], ["N", 0.5, 0.0, 0.1843], ["N", 0.6667, 0.3333, 0.1843], ["N", 0.8333, 0.6667, 0.1843], ["N", 0.8333, 0.1667, 0.1843], ["Ga", 0.0, 0.5, 0.2271], ["Ga", 0.1667, 0.8333, 0.2271], ["Ga", 0.0, 0.0, 0.2271], ["Ga", 0.1667, 0.3333, 0.2271], ["Ga", 0.3333, 0.6667, 0.2271], ["Ga", 0.3333, 0.1667, 0.2271], ["Ga", 0.5, 0.5, 0.2271], ["Ga", 0.6667, 0.8333, 0.2271], ["Ga", 0.5, 0.0, 0.2271], ["Ga", 0.6667, 0.3333, 0.2271], ["Ga", 0.8333, 0.6667, 0.2271], ["Ga", 0.8333, 0.1667, 0.2271], ["N", 0.1667, 0.6667, 0.241], ["N", 0.3333, 1.0, 0.241], ["N", 0.1667, 0.1667, 0.241], ["N", 0.3333, 0.5, 0.241], ["N", 0.5, 0.8333, 0.241], ["N", 0.5, 0.3333, 0.241], ["N", 0.6667, 0.6667, 0.241], ["N", 0.8333, 1.0, 0.241], ["N", 0.6667, 0.1667, 0.241], ["N", 0.8333, 0.5, 0.241], ["N", 0.0, 0.8333, 0.241], ["N", 1.0, 0.3333, 0.241], ["H", 0.3333, 1.0, 0.2633], ["H", 0.1667, 0.1667, 0.2633], ["H", 0.3333, 0.5, 0.2633], ["H", 0.5, 0.8333, 0.2633], ["H", 0.6667, 0.6667, 0.2633], ["H", 0.6667, 0.1667, 0.2633], ["H", 0.8333, 0.5, 0.2633], ["H", 0.0, 0.8333, 0.2633], ["H", 1.0, 0.3333, 0.2633], ["O", 0.1296, 0.8249, 0.6518], ["O", 0.329, 0.2869, 0.8781], ["O", 0.6461, 0.3392, 0.6532], ["O", 0.5265, 0.8704, 0.7008], ["O", 0.7343, 0.5211, 0.7086], ["Ti", 0.6451, 0.4838, 0.6715], ["O", 0.2934, 0.1551, 0.9613], ["O", 0.626, 0.3883, 0.8211], ["O", 0.6247, 0.596, 0.7694], ["O", 0.1054, 0.0529, 0.7815], ["O", 0.3204, 0.7075, 0.6555], ["O", 0.0189, 0.5058, 0.6527], ["O", 0.2506, 0.714, 0.7103], ["O", 0.1324, 0.2099, 0.8401], ["O", 0.4794, 0.3348, 0.6959], ["O", 0.9846, 0.9619, 0.9613], ["Zr", 0.3169, 0.4312, 0.852], ["Ti", 0.9824, 0.8233, 0.6703], ["Zr", 0.5516, 0.3902, 0.7835], ["O", 0.2166, 0.8709, 0.7551], ["O", 0.3712, 0.7005, 0.9568], ["O", 0.8333, 0.7992, 0.702], ["O", 0.4783, 0.5032, 0.9578], ["Ti", 0.7996, 0.389, 0.7289], ["O", 0.5963, 0.6917, 0.7172], ["Ti", 0.6784, 0.0222, 0.7943], ["O", 0.6902, 0.1245, 0.9142], ["O", 0.9614, 0.5058, 0.8962], ["Ti", 0.008, 0.3258, 0.943], ["O", 0.491, 0.2786, 0.9192], ["Ti", 0.9769, 0.3988, 0.8678], ["O", 0.8578, 0.057, 0.8024], ["O", 0.9959, 0.9446, 0.8422], ["O", 0.6836, 0.7277, 0.9096], ["O", 0.6751, 0.8069, 0.9595], ["O", 0.9898, 0.9818, 0.6551], ["O", 0.9887, 0.5356, 0.7194], ["Ti", 0.9969, 0.1779, 0.6789], ["O", 0.5066, 0.501, 0.6537], ["O", 0.9157, 0.7086, 0.7497], ["O", 0.2349, 0.0233, 0.8684], ["Zr", 0.1255, 0.5161, 0.6864], ["O", 0.003, 0.8376, 0.9171], ["Ti", 0.8233, 0.7924, 0.9393], ["Zr", 0.4108, 0.6751, 0.7271], ["O", 0.6706, 0.827, 0.6535], ["O", 0.8844, 0.4335, 0.839], ["O", 0.4046, 0.9018, 0.8565], ["O", 0.4038, 0.2036, 0.769], ["Zr", 0.5331, 0.6662, 0.8035], ["O", 0.3899, 0.5145, 0.9078], ["O", 0.9813, 0.2766, 0.9028], ["Ti", 0.7153, 0.1046, 0.7248], ["Zr", 0.8022, 0.8088, 0.864], ["Ti", 0.4137, 0.1648, 0.8865], ["O", 0.4133, 0.4516, 0.8124], ["O", 0.3442, 0.1844, 0.654], ["Zr", 0.3416, 0.3321, 0.9302], ["O", 0.0986, 0.7287, 0.8546], ["O", 0.7108, 0.7335, 0.8272], ["O", 0.3704, 0.0146, 0.6996], ["Ti", 0.1396, 0.9821, 0.9415], ["O", 0.1743, 0.3334, 0.9572], ["O", 0.8775, 0.1783, 0.9616], ["O", 0.8851, 0.1664, 0.6499], ["O", 0.2787, 0.9722, 0.8099], ["O", 0.3052, 0.4943, 0.703], ["O", 0.849, 0.6679, 0.8762], ["O", 0.5615, 0.2099, 0.8656], ["O", 0.0059, 0.3177, 0.6989], ["Ti", 0.4719, 0.1691, 0.6791], ["O", 0.0783, 0.8402, 0.7041], ["Ti", 0.75, 0.6591, 0.7338], ["O", 0.1695, 0.1951, 0.6986], ["O", 0.5622, 0.8642, 0.8126], ["Ti", 0.3791, 0.866, 0.6803], ["Ti", 0.498, 0.8159, 0.8669], ["O", 0.6593, 0.223, 0.7068], ["Ti", 0.0824, 0.7371, 0.7321], ["O", 0.4951, 0.9992, 0.9607], ["Ti", 0.2563, 0.0296, 0.7747], ["Ti", 0.3398, 0.838, 0.932], ["Ti", 0.2449, 0.8917, 0.8451], ["Ti", 0.7008, 0.8496, 0.691], ["O", 0.3951, 0.0204, 0.9131], ["O", 0.4853, 0.0186, 0.6536], ["O", 0.0138, 0.4744, 0.9596], ["Ti", 0.8092, 0.1063, 0.8902], ["O", 0.4106, 0.6604, 0.7685], ["O", 0.4444, 0.6459, 0.8494], ["O", 0.1938, 0.7508, 0.9106], ["O", 0.1774, 0.1272, 0.914], ["O", 0.1752, 0.3364, 0.6545], ["O", 0.6627, 0.2918, 0.9616], ["Ti", 0.1128, 0.0978, 0.8737], ["Ti", 0.01, 0.6857, 0.8906], ["O", 0.4639, 0.7918, 0.9072], ["O", 0.6312, 0.9848, 0.7554], ["Ti", 0.5049, 0.666, 0.9315], ["O", 0.8184, 0.6506, 0.6537], ["O", 0.8161, 0.0398, 0.7027], ["Ti", 0.0183, 0.0686, 0.8129], ["O", 0.6857, 0.9239, 0.87], ["O", 0.8175, 0.2073, 0.8594], ["O", 0.1543, 0.4556, 0.856], ["O", 0.2017, 0.8687, 0.9601], ["O", 0.7147, 0.4078, 0.7596], ["Ti", 0.5697, 0.155, 0.9365], ["O", 0.6596, 0.1656, 0.807], ["Ti", 0.3106, 0.3348, 0.6825], ["O", 0.8177, 0.6595, 0.9604], ["O", 0.8359, 0.2538, 0.7445], ["O", 0.93, 0.0199, 0.8878], ["Ti", 0.7031, 0.2915, 0.8362]]}, "definitions": "The barrier for holes is the channel's valence edge less the insulator's, and that for electrons is the insulator's conduction edge less the channel's. By our own rule, the glass's valence edge passes over one filled level for every 20 anions, which in oxides usually puts it 0.2 to 0.7 eV under the highest, and with nitrogen can put it further. Its conduction edge passes over up to as many empty levels that are spread over fewer than ten atoms.", "run_times": ["r²SCAN and HSE06 on the channel's crystal (4 atoms): 11 s on 16 vCPUs (Intel Xeon).", "melt, quench and vibrations of the glass with PET-MAD, 6 runs (105 atoms): 916 to 2,461 s each on 4 vCPUs (AMD EPYC, Intel Xeon).", "r²SCAN relaxation of the glass in the DFT code, 6 runs (105 atoms): 199 to 940 s each on 16 vCPUs (AMD EPYC, Intel Xeon).", "levels of the glass in the DFT code, once with HSE06 and twice with dielectric-dependent PBE0, 6 runs (105 atoms): 274 to 733 s each on 16 vCPUs (AMD EPYC, Intel Xeon).", "melt and quench of the insulator on the channel with PET-MAD, 10 runs (282 atoms): 543 to 1,715 s each on 16 vCPUs (AMD EPYC, Intel Xeon).", "r²SCAN relaxation of the stack in the DFT code, 10 runs (372 atoms): 385 to 1,401 s each on 16 vCPUs (Intel Xeon)."]}